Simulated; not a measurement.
{"formula": "Li3NbO4", "space_group": "I-43m", "property": "point defect", "of": {"defect": "Li vacancy"}, "method": {"name": "HSE06 supercell at one k-point, with the atoms relaxed from where r²SCAN left them after a search in PBEsol, and corrected for its size, with r²SCAN's changes of energy in a larger supercell of 256 atoms", "program": "VASP 6.6.1, with our DFT code for the band gap and the permittivities, and pydefect 0.10.1 for the correction", "known_error": "This sort of defect wasn't checked systematically, but donors' levels deeper than 0.1 eV were 0.3 eV from measured ones on average, and anion vacancies' 0.5 eV; it binds localised holes less deeply than our study in r²SCAN, by up to 2 eV in the widest gaps; those tests had no larger supercell and no relaxation in the hybrid."}, "notes": ["Only the nearest neighbours are listed, so longer bonds may be left out.", "In such a compound of Nb, HSE06's gap may be too wide as well as too narrow, and the levels' depths err with it.", "The remaining notes are on the crystal's structure and ground state.", "In a wide-gap oxide of Ti, V, Nb, Ta, Mo or W, the gap in r²SCAN is typically 0 to 15% below the measured edge of absorption, by our tests."], "caution": "Some of these results are doubtful; see the notes after them.", "values": {"host_band_gap_eV": 5.64, "stable_charges": null, "transition_levels": [{"charges": "+3/-1", "above_valence_band_eV": null, "below_conduction_band_eV": null}]}, "structure": {"cell": {"a": 8.397}, "sites": [["Li", "24g", 0.1211, 0.1211, 0.3937], ["Nb", "8c", 0.3594, 0.3594, 0.3594], ["O", "8c", 0.1134, 0.1134, 0.1134], ["O", "24g", 0.123, 0.123, 0.6372]], "relaxed_in": "r²SCAN", "starting_structure": "a measured one from the Crystallography Open Database"}, "ground_state": {"method": "r²SCAN", "program": "our DFT code", "energy_above_hull_meV_per_atom": 0, "magnetic_order": "none"}, "notes_on_the_results": {"notes": ["Charges from +3 to −1 were calculated, in a supercell of 128 atoms whose images lie 11.9 Å apart. There, at one mean-value k-point, away from Γ, VASP relaxed 14 defect structures with PBEsol, and then, with r²SCAN, the best at each charge that the defect held. A relaxation stops, often at its first step in the second functional, once it is predicted to gain under 4 meV more in the first or 8 meV in the second, and that gain is counted. One that runs out of steps may have up to 50 meV left. The size correction (after Kumagai and Oba) uses a static permittivity of 17.3.", "VASP then relaxed the perfect cell and five of the defect's structures in HSE06, on the same lattice. The perfect cell's atoms moved by up to 0.02 Å, which gained 0.21 eV, and the defect's structures were given the same moves beforehand. The valence-band top is the perfect cell's highest level, moved by r²SCAN's step from its k-point to the true top. The gap of 5.64 eV is HSE06's by our DFT code on r²SCAN's structure, plus the 0.13 eV by which relaxing widened it at the cell's k-point.", "The study in r²SCAN has these doubts. The closed shell at a charge of +1 came out unstable beside a stable open one, from whose structure it wasn't started. So a lower form or spin of it may have been missed, and its energy and levels aren't settled. By this method a hole also traps itself in the perfect crystal, by 0.74 eV, so no more than the rest of its depth binds it to the defect. The hybrid started only from its structures, so a level beside a charge of +1 isn't settled here either.", "With r²SCAN, VASP also relaxed the states that are stable or nearly so in a larger supercell, of 256 atoms whose images lie 14.5 Å apart, and corrected them likewise. That changed their energies by +0.05 eV at +2, 0.00 eV at +1, −0.01 eV at 0 and −0.01 eV at −1. HSE06 wasn't run in that cell, and its energies at those charges are given the same changes.", "As the Fermi level rises through the gap, the defect's charge seems to go from +3 to −1. (+3/−1) isn't settled, and came out 0.94 eV above the valence-band top and 4.71 eV below the conduction-band bottom. It takes more than one electron at once (negative U), and there the charge +2 lies 0.00 eV higher, +1 lies 0.22 eV higher and 0 lies 0.13 eV higher.", "Counting from the valence-band top, the study from r²SCAN's energies, in HSE06's gap of 5.51 eV on r²SCAN's structure, has (+2/0) unsettled at 0.70 eV; (0/−1) at 1.17 eV. That study's energy at a charge of 0 isn't plain r²SCAN's, whose self-interaction tends to spread a carrier. The trapped hole's energy is taken from its orbital, as calculated in the same structure without that carrier. Not all of that study's levels are settled.", "At a charge of −1, its 6 nearest O (at first 2.05 to 2.37 Å away) move about 0.1 Å outwards. At a charge of +3, one O atom nearby moves 1.7 Å towards the site, and then has 2 O at 1.43 Å.", "At a charge of +1 it can rearrange, but the best such structure that was found misses being stable by 0.22 eV where it comes nearest: its 6 nearest O (at first 2.05 to 2.37 Å away) move by up to 0.1 Å outwards and 0.6 Å inwards, and two O have formed a bond of 1.48 Å.", "The defect's own relaxation in HSE06 gained 1.31 eV at +3, 0.06 eV at +2, 0.02 eV at +1, 0.03 eV at 0 and 0.02 eV at −1. With self-interaction taken out, the study in r²SCAN traps a hole 1.17 eV from the valence-band top, at a charge of 0. Methods can differ by half an eV or more on such a carrier, even on one structure.", "The following capture's numbers are only for information, and aren't settled, since one of its two states isn't counted as stable. At a charge of 0 the defect can capture an electron from the conduction-band bottom, which frees 4.83 eV. The atoms then move, by 2.8 amu^½ Å in mass-weighted distance, and give 1.79 eV to phonons, so the emission peaks at 3.04 eV. Of that relaxation, 0.39 eV is the correction for the cell's size, mostly for the ions' polarisation beyond it. The motion and its forces are only those within the cell. By the forces that set off that motion, the phonons' mean energy is 63 meV, and so the Huang–Rhys factor is 29. That makes the band 0.79 eV wide at half its height in the cold, and 0.86 eV at 300 K. The two states' parabolas cross 1.3 eV up, which is the classical barrier to capture without light. Any error in HSE06's gap passes into these energies. This capture is at the level (0/−1), 0.81 eV above the valence-band top and 4.83 eV below the conduction-band bottom. That isn't among the levels above, since the state at a charge of 0 misses being stable by 0.13 eV where it comes nearest. In that state, with one unpaired electron and 75% of the atoms' spin on one O, its 6 nearest O (at first 2.05 to 2.37 Å away) move about 0.05 Å outwards."]}, "run_times": {"this_property": ["Our DFT code, r²SCAN single point (32 atoms, 32 k-points): 11 s on 4 vCPUs (AMD EPYC).", "Our DFT code, HSE06 single point with band energies (32 atoms, 3×3×3 k-mesh, bands at 3 k-points): 59 s on 16 vCPUs (AMD EPYC).", "Our DFT code, r²SCAN single point with band energies (32 atoms, 4×4×4 k-mesh, bands at 4 k-points): 7 s on 4 vCPUs (AMD EPYC).", "Our DFT code, r²SCAN DFPT Γ-point phonons, permittivity and Born charges with their ground state (32 atoms, 32 k-points, further k-points of its own for the field's response): 29 s on 16 vCPUs (AMD EPYC).", "pydefect, finite-size charge corrections, 34 runs: 2 to 4 s each on 4 vCPUs (AMD EPYC), summing to 91 s.", "Its runs, timed or not, include those on the perfect crystal, and the semilocal search for the defect's structures."]}}